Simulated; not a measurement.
{"formula": "CoAlF6", "space_group": "P-1", "property": "band gap and magnetic moments under pressure", "method": {"name": "r²SCAN+U (U = 2.3 eV on Co), from cells of slightly less and more volume with the shape and atoms relaxed, at 0 K", "program": "dft", "known_error": "In our tests of r²SCAN on nine mostly stiff crystals without moments, the gap's dE/d ln V was on average 1.0 eV from the measured one and its dE/dP 7 meV per GPa, though a soft crystal's error per GPa can be many times that, and those tests say nothing of a magnet's slopes."}, "notes": ["The remaining notes are on the crystal's structure and ground state.", "In our tests on five chlorides and bromides, the gap in r²SCAN with a U was up to 1.5 eV too narrow. We have tested no fluoride, whose gap may be several eV too narrow.", "r²SCAN+U can choose the wrong magnetic order, or give one to a crystal that really has none.", "With a U, an order of the d orbitals can distort a crystal far more than it really does."], "caution": "Some of these results are doubtful; see the notes after them.", "structure": {"cell": {"a": 4.861, "b": 4.887, "c": 5.143, "alpha": 62.29, "beta": 62.01, "gamma": 60.69}, "sites": [["Co", "1a", 0, 0, 0], ["Al", "1h", 0.5, 0.5, 0.5], ["F", "2i", 0.1449, 0.3663, 0.7462], ["F", "2i", 0.2538, 0.8494, 0.2623], ["F", "2i", 0.3744, 0.7408, 0.74]], "relaxed_in": "r²SCAN+U (U = 2.3 eV on Co)", "starting_structure": "a calculated one from the Alexandria database"}, "values": {"gap_slope_with_pressure_meV_per_GPa": -6.2, "gap_slope_with_log_volume_eV": 0.22, "least_direct_gap_slope_with_log_volume_eV": null, "log_moment_slope_with_log_volume": 0.0, "hydrostatic_bulk_modulus_GPa": 36.2}, "ground_state": {"method": "r²SCAN+U", "program": "dft", "energy_above_hull_meV_per_atom": 21, "band_gap_eV": 2.32, "magnetic_order": "antiferromagnetic"}, "notes_on_the_results": {"notes": ["With 2% less and more volume (steps of 0.02 in ln V), and the shape and atoms relaxed, in the same magnetic order, the pressure changes by +0.77 and −0.67 GPa, which is a bulk modulus of 36.2 GPa. Each 1% of volume changes a by 0.51%, b by 0.51% and c by 0.15%, and the angles too.", "The r²SCAN+U gap changes by −4 meV when squeezed and by +5 meV when stretched, so dE/d ln V is 0.22 eV and dE/dP is −6.2 meV per GPa.", "The least direct gap changes by −15 meV when squeezed and by +2 meV when stretched. Those make no single slope. The squeezed side alone gives a dE/d ln V of 0.74 eV and the stretched side 0.08, and neither counts as a result.", "The integral of the spin density's size, which is 0.50 μB per atom, changes by −0.01% when squeezed and by +0.01% when stretched, so d ln m/d ln V is 0.00.", "A slope of under 1 eV in the volume is within the method's error, so even its sign is unsure.", "The remaining notes are on the crystal's structure and ground state.", "The crystal's relaxation began in space group R-3 with 8 atoms in the primitive cell, and didn't keep that symmetry."]}, "run_times": {"this_property": ["r²SCAN+U relaxation in a fixed cell, 9 runs (16 atoms, 224 k-points, spin-polarised): from 26 s (2 steps) to 83 s (6 steps) on 16 vCPUs (Intel Xeon), summing to 7.4 min.", "r²SCAN+U single point with band energies, 3 runs (16 atoms, 224 k-points, spin-polarised): from 15 s (bands at 88 k-points) to 33 s (bands at 89 k-points) on 16 vCPUs, summing to 74 s.", "Together these used 2.3 vCPU-hours."]}}